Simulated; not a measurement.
{"formula": "KMnTc2O8", "space_group": "P-3m1", "property": "magnetocrystalline anisotropy and orbital moments", "method": {"name": "r²SCAN with spin–orbit coupling, by second variation with a local stand-in for r²SCAN's exchange–correlation kernel in the spins' response", "program": "dft", "known_error": "On 20 ferromagnetic metals in our tests, given their measured structures and orders, it had the measured easy direction for 15 and the anisotropy constant within a factor of two for 10, but another order can reverse its sign."}, "notes": ["These values belong to the calculated collinear order, which may well not be the real one, and another order would have others.", "The finest k-mesh has 1,944 points, with 117 empty bands and a smearing of 0.1 eV.", "The remaining notes are on the crystal's structure and ground state.", "Without a U, r²SCAN can turn an insulating oxide or halide with moments into a metal.", "r²SCAN can give a metal moments that are too large, or that the real one lacks, and can choose the wrong order."], "caution": "The crystal's structure or ground state is in some doubt; see the notes after the results.", "values": {"anisotropy_constant_MJ_per_m3": null}, "structure": {"cell": {"a": 5.711, "c": 7.131}, "sites": [["K", "1a", 0, 0, 0], ["Mn", "1b", 0, 0, 0.5], ["Tc", "2d", "1/3", "2/3", 0.2426], ["O", "2d", "1/3", "2/3", 0.0019], ["O", "6i", 0.1664, 0.8336, 0.323]], "relaxed_in": "r²SCAN", "starting_structure": "a calculated one from the Alexandria database"}, "ground_state": {"method": "r²SCAN", "program": "dft", "energy_above_hull_meV_per_atom": 115, "magnetic_order": "ferromagnetic", "kind_of_order_is_decided_in_this_method": false}, "notes_on_the_results": {"notes": ["None of the figures below is given as a value, since it is an oxide or a halide that comes out as a metal, which is often false and then spoils the anisotropy.", "Spin–orbit coupling is added to the collinear state by second variation. In r²SCAN the spin moments within atomic spheres are Mn 3.92, Tc −0.11 μB. The net spin moment gives μ₀M = 0.23 T.", "The easy axis comes out as c. Spins at right angles to it, along a, cost 0.71 meV per magnetic atom more, so K = 0.56 MJ/m³, to within about 0.02 from the k-points and their smearing.", "Orbital moments within atomic spheres, in second variation, with the spins along c and then along a, and positive where parallel to the atom's spin: Mn 0.014 and 0.007; Tc −0.013 and −0.012 μB.", "The remaining notes are on the crystal's structure and ground state.", "The magnetic order is undecided, since the lowest states are too close to rank with confidence.", "The Mn ions lie on a symmetry axis and, by a rough count from the net moment, may have their d level partly filled. Uniform strains that split it led to no clearly lower state, but no run started from a Jahn–Teller distortion that alternates from ion to ion. So r²SCAN could have missed a gap that needs such a distortion, or an order of the orbitals or charges.", "The ground state's Fermi level lies about 0.3 eV above a gap of about 0.9 eV, with 1 electron between them for every 12 atoms."]}, "run_times": {"this_property": ["r²SCAN single point with force-theorem magnetic anisotropy, 2 runs (12 atoms, 243 k-points, spin-polarised): 19 s and 91 s (1,944-point k-mesh for the non-self-consistent bands) on 16 vCPUs (Intel Xeon).", "pymatgen, Ewald sums of magnetic dipoles: 2 s on 4 vCPUs (Intel Xeon).", "Together these used 29 vCPU-minutes."]}}